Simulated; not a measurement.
{"formula": "Y3Fe5O12", "space_group": "Ia-3d", "property": "the electronic and static permittivities, Born charges and optical vibrations at Γ", "method": {"name": "the dielectric response, starting from the crystal as relaxed in r²SCAN+U (U = 2.5 eV on Fe)", "program": "our DFT code", "run_in": "r²SCAN+U, with HSE06's ε∞", "as_run": ["Our DFT code calculated the vibrations at Γ and the Born charges in r²SCAN+U, from the forces and the Berry phases with atoms moved, for the relaxed crystal, in its magnetic order. Perturbation theory here doesn't take that functional with spin, so the electronic permittivity is HSE06's, on the same structure. In our tests HSE06's electronic permittivity was 5% below the measured one in MnO, and 7 to 25% below PBEsol+U's in four oxides."], "by_quantity": ["birefringence: HSE06, on the structure from r²SCAN+U, of the electrons alone, at long wavelengths; in size", "electronic permittivity: HSE06, on the structure from r²SCAN+U", "refractive index: HSE06, on the structure from r²SCAN+U, of the electrons alone, at long wavelengths"], "in_general": "Perturbation theory gives the electronic permittivity and, except in most magnets, the Born charges. Where it can't take the ground state's functional, another stands in. Harmonic vibrations give the ions' part. Against measurements, r²SCAN's electronic permittivity was typically 5% off (HSE06's 2%), at worst 31% high or 66% low, and the top frequency 3%. Across 120 crystals, r²SCAN's static permittivity was typically 4% off below 20, and 21% above. Our DFT code gives the electrons' response and force constants. A repeat uses VASP. Our own scripts take slopes where runs give only forces or Berry phases, impose symmetry and sum rules, find the modes, and apply Gonze and Lee's formulas."}, "notes": ["Our DFT code calculated the vibrations at Γ and the Born charges in r²SCAN+U, from the forces and the Berry phases with atoms moved, for the relaxed crystal, in its magnetic order. Perturbation theory here doesn't take that functional with spin, so the electronic permittivity is HSE06's, on the same structure. In our tests HSE06's electronic permittivity was 5% below the measured one in MnO, and 7 to 25% below PBEsol+U's in four oxides."], "structure": {"cell": {"a": 12.394}, "sites": [["Y", "24c", 0.125, 0, 0.25], ["Fe", "16a", 0, 0, 0], ["Fe", "24d", 0.375, 0, 0.25], ["O", "96h", 0.0268, 0.0568, 0.6507]], "relaxed_in": "r²SCAN+U (U = 2.5 eV on Fe)", "starting_structure": "a measured one from the Crystallography Open Database"}, "values": {"electronic_permittivity": "4.6 (in HSE06, on the structure from r²SCAN+U)", "static_permittivity": 16.0, "refractive_index": "2.144 (in HSE06, on the structure from r²SCAN+U)", "birefringence": "0 (in HSE06, on the structure from r²SCAN+U)", "lowest_optical_vibration_at_Γ_in_cm⁻¹": "98 (in r²SCAN+U)", "highest_vibration_at_Γ_without_the_longitudinal_shift_in_cm⁻¹": "732 (in r²SCAN+U)", "highest_vibration_at_Γ_with_the_longitudinal_shift_in_cm⁻¹": 732}, "notes_on_the_results": {"notes": ["Electronic permittivity ε∞, with the ions held: 4.60. Well below the gap and above the vibrations, the mean gives a refractive index of 2.144.", "Born charges in e, as means over directions: Y +3.89, Fe1 +3.99, Fe2 +2.86 (principal values +2.55, +2.55 and +3.50), O −2.35 (principal values −3.10, −2.04 and −1.92).", "Static permittivity, with the ions free and the cell held: 16.0. Of the 11.4 that the ions add to the mean, 3.21 comes from the vibration at 306 cm⁻¹ (kinetic energy 50% O, 33% Fe and 17% Y), 1.52 from that at 323 cm⁻¹ (76% O and 24% Fe) and 1.34 from that at 224 cm⁻¹ (37% O, 34% Fe and 29% Y). The lowest vibration that adds 0.1 or more is at 106 cm⁻¹ (69% Fe and 23% O), and adds 0.64. The polar vibrations' mean frequency, weighted by what each adds and taken over inverse squares, is 228 cm⁻¹.", "Optical vibrations at Γ, without the longitudinal shift, run from 98 to 732 cm⁻¹, and number 237. The lowest one's kinetic energy is 66% Y, 19% Fe and 14% O, and the highest one's 86% O and 13% Fe. With the field that a long polar wave brings, the polar vibrations reach 715 cm⁻¹ at most, so the highest frequency is still the 732 of one that isn't polar.", "For comparison, the crystal was relaxed again and calculated wholly in PBEsol, with a U of 3.5 eV on Fe. Its volume there is 1.5% smaller. That gives a mean electronic permittivity of 5.88 and a static one of 18.2, with the lowest vibration at 95 cm⁻¹."]}, "run_times": {"this_calculation": ["Our DFT code, r²SCAN+U finite-difference Γ-point phonons with their ground state (80 atoms, 3×3×3 k-mesh, spin-polarised): 76 min on 16 vCPUs (Intel Xeon).", "Our DFT code, r²SCAN+U single point with Berry-phase polarisation, 3 runs (80 atoms, 3×3×3 k-mesh, spin-polarised): 12 to 42 min each on 16 vCPUs (Intel Xeon), summing to 87 min.", "Our DFT code, r²SCAN+U single point with Berry-phase polarisation, 9 runs (80 atoms, 3×3×3 k-mesh, spin-polarised): 11 to 28 min each on 32 vCPUs, summing to 3.2 h.", "Our DFT code, HSE06 single point (80 atoms, 2×2×2 k-mesh, spin-polarised): 36 min on 16 vCPUs (AMD EPYC).", "Our DFT code, HSE06 DFPT permittivity and Born charges with their ground state (80 atoms, 2×2×2 k-mesh, spin-polarised): 68 min on 32 vCPUs (AMD EPYC).", "Our DFT code, PBEsol+U single point, 2 runs (80 atoms, spin-polarised): 42 s (3×3×3 k-mesh) and 2.3 min (4×4×4 k-mesh) on 16 vCPUs.", "Our DFT code, PBEsol+U relaxation (80 atoms, 3×3×3 k-mesh, spin-polarised, 5 steps): 2.4 min on 16 vCPUs (AMD EPYC).", "Our DFT code, PBEsol+U single point with band energies, 3 runs (80 atoms, 4×4×4 k-mesh, spin-polarised): from 80 s (bands at 2 k-points) to 2.9 min (bands at 8 k-points) on 16 vCPUs, summing to 6.1 min.", "Our DFT code, PBEsol+U DFPT Γ-point phonons, permittivity and Born charges with their ground state (80 atoms, 3×3×3 k-mesh, 4×4×4 k-mesh for the field's response in a reduced basis, spin-polarised): 45 min on 32 vCPUs (AMD EPYC).", "Together these used 219 vCPU-hours."]}}